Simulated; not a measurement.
{"material": "amorphous SiO₂/largely crystalline HfO₂ with an oxide layer of 50% Al and 50% B", "family": "dipole layers between amorphous silica and largely crystalline hafnia", "design": {"dopant": "Al", "codopant": "B", "share": 50}, "added_cations_1e14_per_cm2": {"Al": 3.63, "B": 3.63}, "method": "Learned potentials made this structure. NEP89 quenched the two films, and PET-MAD relaxed them, and then, with every mass set to 25 u, melted the middle of the stack at 5000 K, held it at 3200 K for 4.5 ps, cooled it to 1400 K in 9 ps and then to 100 K, and relaxed it. r²SCAN at 500 eV (PAW, Γ point, dipole correction) then relaxed it for up to 12 steps, towards 0.12 eV/Å. Atoms tagged 0 stayed where the potentials put them, and those tagged 2 moved as one body. The undoped stacks' and crystalline oxides' values were calculated beforehand in the DFT code, with the same PAW files. A threshold shift is the vacuum step of a blank, which is the same stack with a layer of HfO₂, less this stack's.", "check_against_measurements": "This method missed its check: for six elements, differences between mean shifts were 0.32 V off, where 0.25 was allowed and predicting no change gives 0.44. That supports a large change's direction, and not its size. The other quantities are unchecked. Measured with Al alone, in other stacks: +40 mV for each 10¹⁴/cm² (Suarez-Segovia et al., IEEE Electron Device Letters), and +0.12 V for 0.56 nm of its oxide (Zheng et al., IEEE Transactions on Electron Devices, 2022). No measured shift was compared for B.", "limits": "There is no silicon channel, gate metal or fixed charge, and the layer was put at the interface by hand. The potentials have no explicit long-range electrostatics. PET-MAD's energies favour large dipoles more than r²SCAN's do, so it probably exaggerates differences between layers. The slab's free faces can set its gap. The melt's height is fixed by an assumed volume for each oxide, which the added thickness mostly repeats.", "note": "This is one small glass. Its step scatters from glass to glass by 0.6 to 1.2 V, depending on the layer, so only the mean of many is a prediction. A state's shares are as the DFT code divides it among the atoms, and another division would give other shares.", "zero_of_the_shifts": "The blank only adds HfO₂ to HfO₂, which should shift nothing, yet its vacuum step lies 0.26 ± 0.05 V from that of the stack with no layer, for an unknown cause. So the zero of these shifts is unsure by about that much, and those from the blank were mostly more negative than the measured ones.", "threshold_shift_of_all_cells_V": {"mean": 0.003, "standard_error": 0.094, "cells": 128, "mean_from_the_stack_with_no_layer": 0.268}, "r2SCAN": {"vacuum_step_hafnia_less_silica_eV": -2.102, "slab_gap_eV": 3.665, "highest_filled_state_shares": {"Si": 0.01, "O": 0.95, "Hf": 0.02, "B": 0.0, "Al": 0.02}, "lowest_empty_state_shares": {"Si": 0.0, "O": 0.4, "Hf": 0.59, "B": 0.0, "Al": 0.0}, "threshold_shift_V": 0.574, "largest_force_left_eV_per_angstrom": 0.088, "dopants": {"Al": {"effective_coordination_number": 3.92, "oxygen_bond_angstrom": 1.772, "share_of_its_oxygens_on_Si": 0.23, "share_of_its_oxygens_on_Hf": 0.54}, "B": {"effective_coordination_number": 3.14, "oxygen_bond_angstrom": 1.394, "share_of_its_oxygens_on_Si": 0.08, "share_of_its_oxygens_on_Hf": 0.58}}, "Si_O_Si_bridges": 44, "oxygens_on_one_Si": 8, "O_O_bonds": 0}, "structure_from_the_learned_potentials": {"cell_angstrom": [10.5, 10.5, 29.0], "elements": "Si O O O O O O O O O Si O Si O O Si Si Si O O O O Si O O O O O Si O O Si O O O Si Si O O O O O O O O Si O Si O O Si Si Si O Si Si Si Si O O Si O O Si O O O Si O O Si O O O Hf Hf Hf O O Hf Hf O O O O Hf O O O Hf O O Hf O O O Hf O O Hf Hf Hf O Hf O O O O Hf O Hf O O O Hf Hf O O O O Hf O Hf O Hf O O O O Hf O O O O O O O Hf O O O O Hf Hf O O O B Al B B Al O O O O Al O Al O O B O O", "tags": "10111111100010110000100100100100111111000100100010111111100011001100011121121111111122221112121212122121122122222111212221212212122211211121122211111111111111111111", "positions_angstrom": [[6.37, 3.945, 11.801], [1.604, 3.578, 8.842], [9.068, 1.509, 10.008], [10.31, 3.756, 10.578], [7.129, 7.992, 12.12], [8.183, 9.6, 10.067], [2.568, 1.992, 13.007], [5.872, 4.629, 10.402], [4.371, 1.059, 10.996], [5.848, 6.997, 9.205], [1.526, 3.075, 7.309], [8.261, 9.441, 5.578], [9.323, 2.625, 11.183], [1.726, 1.472, 7.244], [9.578, 7.903, 11.974], [0.525, 8.604, 12.011], [8.939, 3.014, 6.224], [4.393, 4.19, 7.251], [9.164, 0.213, 7.701], [5.529, 4.785, 6.193], [2.295, 0.752, 9.617], [5.599, 0.946, 6.407], [9.341, 0.075, 6.084], [10.318, 2.195, 12.455], [7.541, 5.536, 7.763], [2.897, 3.779, 6.646], [0.904, 3.711, 14.477], [0.413, 10.182, 5.822], [8.28, 0.438, 9.022], [1.812, 7.671, 12.249], [4.138, 5.215, 8.484], [7.196, 8.347, 6.21], [1.555, 5.519, 10.943], [8.759, 0.498, 14.202], [0.461, 9.761, 13.12], [10.285, 10.454, 14.398], [1.721, 9.715, 9.615], [5.079, 3.052, 12.33], [1.435, 9.415, 8.062], [3.192, 10.084, 6.174], [8.231, 4.339, 5.521], [7.799, 2.858, 15.428], [5.116, 2.912, 7.947], [6.744, 0.899, 8.737], [8.358, 6.96, 9.966], [7.1, 5.345, 6.203], [7.702, 2.66, 7.248], [7.386, 6.855, 8.706], [3.138, 9.138, 10.254], [7.171, 6.848, 5.523], [1.406, 4.026, 10.356], [4.916, 5.81, 9.787], [1.036, 2.337, 13.562], [7.815, 3.148, 11.606], [3.81, 0.088, 9.828], [8.268, 8.234, 11.008], [7.704, 1.265, 15.216], [1.708, 10.411, 6.805], [7.702, 8.119, 7.74], [9.097, 1.572, 5.433], [3.688, 2.346, 11.831], [3.245, 5.671, 13.187], [4.488, 10.1, 8.403], [6.295, 1.896, 7.545], [0.513, 9.32, 10.546], [0.655, 1.269, 14.717], [5.653, 8.899, 6.228], [4.717, 10.113, 6.794], [10.487, 3.394, 6.735], [2.759, 3.32, 10.953], [2.656, 6.322, 11.848], [3.926, 6.48, 10.848], [4.688, 5.946, 23.567], [1.108, 5.783, 19.78], [2.493, 7.682, 19.493], [6.127, 9.449, 22.04], [10.452, 2.496, 17.98], [7.693, 5.7, 15.357], [1.036, 4.06, 16.92], [7.659, 0.581, 19.43], [10.314, 5.918, 18.166], [3.669, 2.459, 19.745], [6.51, 2.58, 19.961], [6.511, 5.92, 19.86], [2.247, 5.948, 23.516], [0.877, 2.448, 22.035], [9.939, 9.448, 23.567], [5.012, 0.699, 21.749], [1.468, 7.154, 17.656], [5.164, 2.562, 18.384], [9.309, 4.198, 18.025], [10.261, 7.698, 21.752], [5.0, 9.435, 18.317], [5.014, 7.697, 21.754], [3.821, 4.07, 17.722], [10.263, 4.199, 21.751], [8.768, 9.119, 16.678], [2.247, 2.448, 23.508], [6.422, 8.004, 17.682], [8.793, 4.197, 23.144], [6.13, 2.448, 22.045], [7.733, 4.307, 19.44], [9.939, 5.948, 23.567], [7.662, 7.584, 19.348], [1.14, 9.469, 19.877], [5.013, 4.197, 21.753], [2.288, 0.696, 21.553], [8.19, 0.59, 16.691], [0.878, 5.949, 22.041], [2.247, 9.452, 23.514], [3.54, 4.196, 23.141], [7.498, 2.451, 23.523], [7.541, 4.194, 21.56], [8.985, 2.02, 19.198], [2.752, 4.339, 19.473], [7.138, 6.774, 13.772], [7.54, 0.703, 21.56], [1.099, 2.562, 19.634], [7.54, 7.698, 21.559], [4.688, 9.447, 23.564], [3.541, 0.696, 23.139], [5.07, 9.644, 16.241], [6.127, 5.947, 22.043], [1.337, 0.998, 17.467], [3.542, 7.696, 23.142], [7.497, 9.451, 23.514], [8.667, 9.482, 18.822], [2.29, 4.2, 21.555], [5.338, 7.146, 14.647], [8.792, 7.697, 23.143], [9.941, 2.446, 23.564], [10.261, 0.697, 21.749], [9.053, 7.319, 17.62], [2.97, 3.848, 15.467], [4.688, 2.445, 23.567], [3.623, 6.045, 19.748], [2.979, 0.662, 15.578], [2.314, 0.584, 19.506], [7.498, 5.949, 23.516], [6.029, 0.718, 18.262], [8.994, 6.017, 19.722], [2.29, 7.698, 21.558], [0.878, 9.448, 22.039], [8.793, 0.697, 23.144], [3.639, 9.431, 19.813], [5.093, 4.666, 15.637], [10.375, 9.423, 15.653], [4.133, 3.757, 16.282], [4.029, 5.86, 14.714], [2.559, 0.714, 16.821], [2.664, 7.245, 16.919], [4.765, 0.771, 15.564], [3.586, 7.963, 17.691], [6.637, 3.95, 17.766], [7.567, 8.432, 15.233], [4.785, 2.414, 16.357], [6.902, 4.279, 15.954], [6.234, 0.883, 14.683], [5.97, 8.199, 15.926], [2.879, 6.63, 15.787], [6.378, 9.303, 19.942], [1.626, 3.9, 15.64], [6.621, 5.123, 12.864], [3.525, 0.512, 17.853]]}, "structure_after_r2SCAN": {"cell_angstrom": [10.5, 10.5, 29.0], "elements": "Si O O O O O O O O O Si O Si O O Si Si Si O O O O Si O O O O O Si O O Si O O O Si Si O O O O O O O O Si O Si O O Si Si Si O Si Si Si Si O O Si O O Si O O O Si O O Si O O O Hf Hf Hf O O Hf Hf O O O O Hf O O O Hf O O Hf O O O Hf O O Hf Hf Hf O Hf O O O O Hf O Hf O O O Hf Hf O O O O Hf O Hf O Hf O O O O Hf O O O O O O O Hf O O O O Hf Hf O O O B Al B B Al O O O O Al O Al O O B O O", "tags": "10111111100010110000100100100100111111000100100010111111100011001100011121121111111122221112121212122121122122222111212221212212122211211121122211111111111111111111", "positions_angstrom": [[6.306, 3.836, 11.716], [1.604, 3.578, 8.842], [9.102, 1.492, 9.979], [10.263, 3.76, 10.586], [7.082, 7.911, 12.043], [8.186, 9.606, 10.079], [2.482, 1.921, 13.001], [5.838, 4.569, 10.34], [4.312, 1.008, 11.005], [5.848, 6.997, 9.205], [1.526, 3.075, 7.309], [8.261, 9.441, 5.578], [9.287, 2.6, 11.155], [1.726, 1.472, 7.244], [9.537, 7.912, 12.052], [0.538, 8.514, 11.98], [8.939, 3.014, 6.224], [4.393, 4.19, 7.251], [9.164, 0.213, 7.701], [5.529, 4.785, 6.193], [2.239, 0.692, 9.66], [5.599, 0.946, 6.407], [9.341, 0.075, 6.084], [10.258, 2.182, 12.444], [7.541, 5.536, 7.763], [2.897, 3.779, 6.646], [0.812, 3.638, 14.523], [0.413, 10.182, 5.822], [8.28, 0.438, 9.022], [1.799, 7.563, 12.272], [4.138, 5.215, 8.484], [7.196, 8.347, 6.21], [1.539, 5.523, 10.834], [8.754, 0.254, 13.927], [0.609, 9.77, 12.984], [10.296, 10.333, 14.245], [1.707, 9.64, 9.612], [5.01, 2.989, 12.287], [1.435, 9.415, 8.062], [3.192, 10.084, 6.174], [8.231, 4.339, 5.521], [7.735, 2.595, 15.088], [5.116, 2.912, 7.947], [6.744, 0.899, 8.737], [8.393, 6.967, 9.946], [7.1, 5.345, 6.203], [7.702, 2.66, 7.248], [7.386, 6.855, 8.706], [3.133, 9.079, 10.235], [7.171, 6.848, 5.523], [1.356, 4.007, 10.338], [4.92, 5.798, 9.769], [0.958, 2.286, 13.554], [7.752, 3.056, 11.532], [3.775, 0.043, 9.823], [8.261, 8.231, 10.998], [7.66, 0.997, 14.923], [1.708, 10.411, 6.805], [7.702, 8.119, 7.74], [9.097, 1.572, 5.433], [3.603, 2.286, 11.825], [3.197, 5.448, 13.055], [4.488, 10.1, 8.403], [6.295, 1.896, 7.545], [0.498, 9.108, 10.47], [0.524, 1.206, 14.701], [5.653, 8.899, 6.228], [4.717, 10.113, 6.794], [10.487, 3.394, 6.735], [2.667, 3.275, 10.98], [2.645, 6.245, 11.784], [3.941, 6.47, 10.839], [4.618, 5.649, 23.289], [0.999, 5.538, 19.532], [2.394, 7.397, 19.216], [6.057, 9.152, 21.763], [10.386, 2.184, 17.733], [7.734, 5.457, 15.191], [1.181, 3.883, 16.96], [7.588, 0.289, 19.186], [10.242, 5.633, 17.907], [3.585, 2.184, 19.469], [6.461, 2.277, 19.687], [6.431, 5.62, 19.578], [2.177, 5.651, 23.238], [0.807, 2.151, 21.758], [9.869, 9.15, 23.289], [4.942, 0.402, 21.472], [1.369, 6.876, 17.366], [5.112, 2.247, 18.127], [9.274, 3.88, 17.758], [10.191, 7.401, 21.475], [4.926, 9.161, 18.071], [4.944, 7.4, 21.476], [3.883, 3.792, 17.48], [10.193, 3.902, 21.473], [8.794, 8.892, 16.471], [2.177, 2.151, 23.231], [6.3, 7.69, 17.45], [8.723, 3.899, 22.866], [6.06, 2.15, 21.768], [7.662, 4.024, 19.157], [9.869, 5.65, 23.289], [7.585, 7.285, 19.064], [1.057, 9.185, 19.6], [4.943, 3.899, 21.475], [2.218, 0.398, 21.276], [8.175, 0.35, 16.407], [0.808, 5.652, 21.763], [2.177, 9.154, 23.236], [3.47, 3.898, 22.864], [7.428, 2.153, 23.245], [7.471, 3.896, 21.282], [8.963, 1.671, 18.933], [2.629, 4.031, 19.102], [7.218, 6.611, 13.627], [7.47, 0.406, 21.282], [1.009, 2.25, 19.404], [7.47, 7.4, 21.281], [4.618, 9.15, 23.287], [3.471, 0.399, 22.861], [5.023, 9.389, 15.996], [6.057, 5.649, 21.765], [1.31, 0.707, 17.238], [3.472, 7.399, 22.865], [7.427, 9.154, 23.236], [8.602, 9.202, 18.568], [2.22, 3.902, 21.277], [5.367, 6.91, 14.456], [8.722, 7.4, 22.865], [9.871, 2.149, 23.286], [10.191, 0.4, 21.471], [8.985, 7.055, 17.369], [2.945, 3.509, 15.312], [4.618, 2.148, 23.29], [3.494, 5.748, 19.403], [2.93, 0.371, 15.33], [2.252, 0.294, 19.242], [7.428, 5.652, 23.238], [6.003, 0.41, 17.99], [8.905, 5.717, 19.44], [2.22, 7.4, 21.281], [0.808, 9.151, 21.761], [8.723, 0.4, 22.866], [3.564, 9.156, 19.566], [5.09, 4.376, 15.375], [10.392, 9.236, 15.444], [4.156, 3.459, 16.037], [4.09, 5.64, 14.51], [2.533, 0.441, 16.579], [2.588, 6.975, 16.669], [4.725, 0.49, 15.278], [3.448, 7.774, 17.422], [6.623, 3.626, 17.482], [7.563, 8.226, 15.068], [4.786, 2.112, 16.086], [6.899, 4.015, 15.683], [6.203, 0.566, 14.396], [5.948, 7.973, 15.713], [2.884, 6.286, 15.601], [6.315, 9.012, 19.679], [1.659, 3.732, 15.61], [6.578, 5.0, 12.775], [3.51, 0.279, 17.609]]}, "run_times": ["melt and quench of 2 cells with the learned potential PET-MAD, 64 runs (164 atoms): 2,103 to 6,297 s each on 4 vCPUs (AMD EPYC, Intel Xeon).", "r²SCAN relaxation, 128 runs (164 atoms): 118 to 925 s each on 16 vCPUs (AMD EPYC, Intel Xeon).", "HSE06 single point, 4 runs (164 atoms): 369 to 558 s each on 16 vCPUs (AMD EPYC)."]}